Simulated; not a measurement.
{"formula": "K4V2O7", "space_group": "C2/m", "property": "relaxed structure and formation energy", "method": {"name": "r²SCAN", "program": "dft", "known_error": "On oxides and halides in our tests, it missed measured formation enthalpies by 0.07 eV per atom and volumes by 1% on average. Its competing phases and elements may have used any of our builds. Put on one zero, their energies agreed within 0.13 meV per atom in nine of ten, but about one magnetic run in fifty ended in another state."}, "notes": ["The hull is built from a list of measured and predicted phases of these elements, in the same method. Most of those were relaxed by a learned potential and then loosely by DFT, which in a few left the potential's cell as it was.", "In our tests the cohesive energies of 22 transition metals missed by 0.4 eV per atom on average, and a compound carries its elements' errors in proportion.", "A label such as K1 counts that element's sites, in the structure's order.", "The formation energy is relative to bcc K, bcc V and O₂ molecules.", "Our list of phases has no other structure of this formula, so none was compared.", "In a chromate or an alkali metal's vanadate, the gap in r²SCAN can be too wide, as four were by 15 to 23% in our tests."], "caution": "Some of these results are doubtful; see the notes after them.", "structure": {"cell": {"a": 10.324, "b": 6.2, "c": 7.211, "beta": 102.11}, "sites": [["K", "2a", 0, 0, 0], ["K", "2c", 0, 0, 0.5], ["K", "4i", 0.3236, 0, 0.3011], ["V", "4i", 0.3624, 0, 0.7975], ["O", "2b", 0, 0.5, 0], ["O", "4i", 0.2139, 0, 0.8587], ["O", "8j", 0.1198, 0.2781, 0.3289]], "relaxed_in": "r²SCAN", "before_relaxation": {"source": "a calculated one from the Materials Project", "space_group": "C2/m", "cell": {"a": 10.362, "b": 6.2, "c": 7.204, "beta": 102.22}, "sites": [["K", "2a", 0, 0, 0], ["K", "2c", 0, 0, 0.5], ["K", "4i", 0.3233, 0, 0.301], ["V", "4i", 0.3619, 0, 0.7974], ["O", "2b", 0, 0.5, 0], ["O", "4i", 0.2132, 0, 0.8595], ["O", "8j", 0.1206, 0.2768, 0.3301]]}}, "values": {"formation_energy_eV_per_atom": -2.468, "energy_above_hull_meV_per_atom": 0, "cohesive_energy_eV_per_atom": 4.98, "band_gap_eV": 3.87, "gap_is_direct": false, "least_direct_gap_eV": 3.9, "density_g_per_cm3": 2.72, "volume_Å3_per_atom": 17.36, "magnetic_order": "none", "dimensions_of_bonding": 3, "is_polar": false, "nearest_neighbours_Å": {"V–O": 1.68, "K–O": 2.58}, "neighbours": {"K1": "8 O (2 at 2.62, 4 at 2.98 and 2 at 3.10 Å, the nearest two 180° apart) [KO₈ hexagonal bipyramid]", "K2": "6 O (4 at 2.58 and 2 at 3.03 Å) [KO₆ octahedron, uneven bonds, angles 84 to 96°]", "K3": "10 O at 2.76 to 3.32 Å", "V": "4 O (3 at 1.68 and 1 at 1.81 Å) [VO₄ tetrahedron, angles 106 to 113°]", "O1": "2 V at 1.81 Å (180° apart) and 4 K (2 at 3.10 and 2 at 3.11 Å)", "O2": "1 V at 1.68 Å and 5 K (1 at 2.62 and 4 at 3.03 to 3.30 Å)", "O3": "1 V at 1.68 Å and 5 K at 2.58 to 3.32 Å"}, "shortest_distances_of_other_pairs_Å": {"K–V": 3.46, "K–K": 3.58, "V–V": 3.62}, "lowest_mixture_of_other_formulas": [{"formula": "K5V3O10", "space_group": "P4_12_12", "share_of_atoms": 0.692, "formation_energy_eV_per_atom": -2.498, "structure_is_from": "the Materials Project"}, {"formula": "K3VO4", "space_group": "Pnma", "share_of_atoms": 0.308, "formation_energy_eV_per_atom": -2.372, "structure_is_by_analogy": true}], "energy_above_that_mixture_meV_per_atom": -9}, "notes_on_the_results": {"notes": ["A learned potential took the relaxation's first steps, and DFT finished it. Its relaxation looked for no distortion of lower symmetry, except any that an order of spins or orbitals brings. A separate calculation of its harmonic phonons, in the same method, gave an imaginary mode. That may mean that the crystal would distort at 0 K. These values are for the structure as given.", "Through its 4 O, V shares a corner with 1 V (V–O–V 180°). That count leaves out K.", "The relaxed crystal is itself among the listed phases, one from the Materials Project, and the Materials Project or the COD lists a sample in its space group.", "No moments survive from a start with parallel spins.", "The band gap is indirect, from Γ to the zone-boundary point k = (1, 0, 0). The least direct gap lies at Γ. Here k is in the reciprocal axes of the conventional cell."]}, "run_times": {"relaxation_and_ground_state": ["r²SCAN single point, 2 runs (13 atoms): 9 s (48 k-points, spin-polarised) and 14 s (180 k-points) on 4 vCPUs (AMD EPYC).", "r²SCAN relaxation (13 atoms, 48 k-points, 6 steps): 7 s on 16 vCPUs (AMD EPYC).", "r²SCAN single point with band energies (13 atoms, 48 k-points, bands at 106 k-points): 10 s on 16 vCPUs (AMD EPYC).", "r²SCAN single point with band energies, 2 runs (13 atoms, 48 k-points): 8 s (bands at 11 k-points) and 9 s (bands at 21 k-points) on 4 vCPUs (AMD EPYC).", "Together these used 7.2 vCPU-minutes."]}}